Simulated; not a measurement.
{"formula": "AgCu2SbSe4", "space_group": "I-42m", "property": "Raman spectrum", "method": {"name": "harmonic modes at Γ, from force constants by perturbation theory in r²SCAN", "program": "The DFT code, with our own scripts for the modes and their symmetries", "known_error": "In our tests on 8 metals, half of 23 measured Raman lines were met within 2.1%, but three were 13 to 15% off."}, "notes": ["Only a few kinds of bond are examined in naming a mode's motion, so it may also stretch others.", "The lines' areas aren't calculated.", "The k-points can move a metal's low modes far: in our tests a denser mesh raised one by half in one metal, and made a large imaginary one real in another.", "The values leave out spin–orbit coupling.", "The remaining notes are on the crystal's structure and ground state.", "r²SCAN puts Cu's and Ag's filled d levels too high, so such a compound's gap is typically 0.6 to 1.1 eV too narrow, and can close."], "caution": "Some of these results are doubtful; see the notes after them.", "values": {"lines_allowed_by_symmetry": 14, "strongest_line_cm-1": null, "strongest_line_percent_of_area": null, "strongest_line_efficiency_1e-9_per_cm_per_sr": null, "total_efficiency_1e-9_per_cm_per_sr": null, "lines": [{"frequency_cm-1": 31, "symmetry": "E", "kinetic_energy_and_motion": "Ag 42%, Se 33%, Cu 25%"}, {"frequency_cm-1": 60, "symmetry": "B1", "kinetic_energy_and_motion": "Cu 76%, Se 24%"}, {"frequency_cm-1": 63, "symmetry": "B2", "kinetic_energy_and_motion": "Ag 60%, Sb 21%, Se 19%"}, {"frequency_cm-1": 70, "symmetry": "E", "kinetic_energy_and_motion": "Se 36%, Sb 34%, Cu 26%"}, {"frequency_cm-1": 123, "symmetry": "E", "kinetic_energy_and_motion": "Cu 45%, Ag 31%, Se 22%"}, {"frequency_cm-1": 134, "symmetry": "B2", "kinetic_energy_and_motion": "Cu 67%; stretches Cu–Se"}, {"frequency_cm-1": 155, "symmetry": "A1", "kinetic_energy_and_motion": "Se 100%"}, {"frequency_cm-1": 155, "symmetry": "B2", "kinetic_energy_and_motion": "Se 67%, Ag 16%"}, {"frequency_cm-1": 163, "symmetry": "E", "kinetic_energy_and_motion": "Se 52%, Cu 41%; stretches Cu–Se"}, {"frequency_cm-1": 171, "symmetry": "A1", "kinetic_energy_and_motion": "Se 100%; stretches Sb–Se"}, {"frequency_cm-1": 180, "symmetry": "E", "kinetic_energy_and_motion": "Se 55%, Cu 43%; stretches Cu–Se"}, {"frequency_cm-1": 189, "symmetry": "B1", "kinetic_energy_and_motion": "Se 76%, Cu 24%; stretches Cu–Se"}, {"frequency_cm-1": 209, "symmetry": "E", "kinetic_energy_and_motion": "Se 56%, Sb 44%; stretches Sb–Se"}, {"frequency_cm-1": 217, "symmetry": "B2", "kinetic_energy_and_motion": "Se 53%, Sb 47%; stretches Sb–Se"}], "optical_modes_by_where_symmetry_allows_them": {"Raman": "2A1 + 2B1", "Raman and infrared": "4B2 + 6E", "neither Raman nor infrared": "A2"}}, "structure": {"cell": {"a": 5.849, "c": 11.297}, "sites": [["Ag", "2a", 0, 0, 0], ["Cu", "4d", 0, 0.5, 0.25], ["Sb", "2b", 0, 0, 0.5], ["Se", "8i", 0.245, 0.245, 0.3594]], "relaxed_in": "r²SCAN", "starting_structure": "a calculated one from the Alexandria database"}, "ground_state": {"method": "r²SCAN", "program": "dft", "energy_above_hull_meV_per_atom": 15, "magnetic_order": "none"}, "notes_on_the_results": {"notes": ["In r²SCAN the crystal has no gap, so any laser would be in resonance.", "A separate calculation of its harmonic spectrum, by frozen waves, found no imaginary mode at its own wavevectors."]}, "run_times": {"this_property": ["r²SCAN DFPT Γ-point phonons with their ground state (8 atoms, 432 k-points): 19 min on 16 vCPUs (AMD EPYC)."]}}